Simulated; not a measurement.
{"formula": "LaBi3", "space_group": "Pm-3m", "property": "Bader charges", "method": {"name": "r²SCAN+rVV10, with Bader's analysis of the density", "program": "our DFT code", "known_error": "In our tests on over 100 crystals, our DFT code's and VASP's mean charges of an element differed by 0.01 e in the median, and by about 0.3 e at most, in perchlorates, where our DFT code's match a calculation with all the electrons."}, "notes": ["A Bader charge is not an oxidation state: in a salt it's usually smaller, and in an alloy it also counts how the atoms share the space.", "Our own script averages the atoms' charges, and gives any maximum of the density on a bond between two like atoms of a non-metal or metalloid to those atoms.", "Electrons between the atoms, as in an electride, count as an atom's unless the density has a maximum there.", "The values leave out spin–orbit coupling."], "structure": {"cell": {"a": 4.976}, "sites": [["La", "1a", 0, 0, 0], ["Bi", "3c", 0, 0.5, 0.5]], "relaxed_in": "r²SCAN+rVV10", "starting_structure": "a calculated one from the Materials Project"}, "values": {"mean_charges_e": {"La": 1.45, "Bi": -0.48}, "mean_basin_volumes_Å3": {"La": 24.0, "Bi": 33.1}}, "ground_state": {"method": "r²SCAN+rVV10", "program": "our DFT code", "energy_above_hull_meV_per_atom": 28, "magnetic_order": "none"}, "notes_on_the_results": {"notes": ["The remaining notes are on the crystal's structure and ground state.", "Spin–orbit coupling takes the ground state's density of states at the Fermi level from 0.54 to 0.65 per eV per atom."]}, "run_times": {"this_property": ["Our DFT code, r²SCAN+rVV10 single point with Bader charges (4 atoms, 2,048 k-points): 14 s on 4 vCPUs (AMD EPYC)."]}}